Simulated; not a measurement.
{"formula": "FeSi2", "space_group": "Cmce", "property": "Bader charges", "method": {"name": "r²SCAN, with Bader's analysis of the density", "program": "our DFT code", "known_error": "In our tests on over 100 crystals, our DFT code's and VASP's mean charges of an element differed by 0.01 e in the median, and by about 0.3 e at most, in perchlorates, where our DFT code's match a calculation with all the electrons."}, "notes": ["Sites are numbered by element in the order of the structure's list, and are given only where an element's atoms differ by 0.05 e or more.", "A Bader charge is not an oxidation state: in a salt it's usually smaller, and in an alloy it also counts how the atoms share the space.", "Our own script averages the atoms' charges, and gives any maximum of the density on a bond between two like atoms of a non-metal or metalloid to those atoms.", "The remaining notes are on the crystal's structure and ground state.", "In an intermetallic compound, boride, carbide or silicide of a transition metal, the gap in r²SCAN can be too wide as well as too narrow."], "structure": {"cell": {"a": 9.814, "b": 7.704, "c": 7.755}, "sites": [["Fe", "8d", 0.2168, 0, 0], ["Fe", "8f", 0, 0.1932, 0.1878], ["Si", "16g", 0.1267, 0.0444, 0.727], ["Si", "16g", 0.1282, 0.2265, 0.4506]], "relaxed_in": "r²SCAN", "starting_structure": "a measured one from the Crystallography Open Database"}, "values": {"mean_charges_e": {"Fe": -0.51, "Si": 0.25}, "charges_of_unlike_sites_e": {"Fe1": -0.54, "Fe2": -0.47}, "mean_basin_volumes_Å3": {"Fe": 12.0, "Si": 12.3}}, "ground_state": {"method": "r²SCAN", "program": "our DFT code", "energy_above_hull_meV_per_atom": 0, "magnetic_order": "none"}, "run_times": {"this_property": ["Our DFT code, r²SCAN single point with Bader charges (24 atoms, 128 k-points): 84 s on 4 vCPUs (AMD EPYC)."]}}